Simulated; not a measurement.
{"material": "amorphous Al₆₆Mg₂₂Zr₁₂ oxide", "nominal_atomic_percent": {"Al": 26.94, "Mg": 8.98, "O": 59.18, "Zr": 4.9}, "how_its_cells_were_made": "The learned potential PET-MAD-S 1.6 cooled 6 melts of about 100 atoms (starting temperature 3100 to 3600 K) at 68 to 78 K/ps, with its pressure corrected to DFT's, to 45% of their starting temperature, and then to 300 K in a few ps. VASP, in r²SCAN+rVV10 without spin, then relaxed each glass's atoms and volume at 0 K. Springs kept the hot anions from pairing. So fast a quench leaves more disorder than a real glass has, and the composition may really crystallise or unmix.", "cell": "Number 3 of 6. One cell's values scatter about the glass's.", "atoms_in_the_cell": {"Al": 28, "Mg": 9, "O": 61, "Zr": 5}, "structure": {"method": "A learned potential's quench, last relaxed in r²SCAN+rVV10 by our DFT code.", "cubic_cell_side_angstrom": 10.399, "positions_angstrom": {"Al": [[6.87, 10.4, 10.17], [8.91, 4.06, 2.41], [1.91, 1.53, 4.85], [1.66, 1.9, 8.57], [3.84, 3.19, 3.29], [7.06, 7.18, 5.1], [3.34, 6.35, 8.71], [1.96, 10.13, 2.21], [0.22, 1.56, 2.35], [9.62, 9.25, 1.0], [9.29, 5.02, 5.43], [2.46, 6.37, 2.85], [9.58, 7.82, 6.34], [0.64, 5.84, 8.04], [5.88, 7.51, 9.55], [4.42, 8.1, 6.64], [7.53, 5.11, 0.1], [4.3, 0.11, 8.95], [0.81, 6.32, 0.31], [9.94, 2.77, 6.7], [9.73, 0.39, 8.44], [7.83, 2.31, 4.36], [7.16, 2.48, 9.27], [10.11, 3.42, 10.08], [4.37, 5.51, 4.97], [7.35, 8.55, 2.33], [1.53, 7.43, 5.02], [2.76, 2.37, 0.62]], "Mg": [[8.66, 7.78, 9.28], [5.94, 2.86, 1.74], [6.46, 5.44, 7.46], [2.18, 9.78, 6.64], [9.66, 6.84, 2.96], [4.05, 5.22, 0.7], [2.15, 4.35, 6.02], [1.62, 9.02, 9.46], [6.06, 5.9, 2.46]], "O": [[0.31, 0.09, 1.39], [9.82, 9.4, 9.55], [10.11, 2.26, 8.41], [1.92, 5.56, 1.41], [3.47, 9.68, 3.04], [2.92, 8.16, 5.78], [2.1, 1.57, 2.0], [10.29, 6.62, 5.29], [4.91, 4.58, 3.62], [1.71, 7.04, 9.36], [3.86, 3.38, 1.5], [3.37, 1.55, 9.48], [10.03, 7.52, 0.88], [2.56, 9.24, 0.77], [5.43, 1.05, 7.93], [1.04, 0.35, 3.75], [2.45, 3.11, 4.35], [9.69, 4.84, 3.73], [4.24, 7.07, 10.19], [0.48, 8.94, 5.76], [6.93, 8.9, 8.76], [6.02, 4.72, 0.88], [5.92, 9.35, 2.95], [0.1, 4.48, 6.74], [8.55, 3.24, 5.7], [7.24, 6.3, 9.22], [8.59, 5.46, 1.43], [5.34, 6.91, 5.36], [3.5, 9.23, 8.08], [4.12, 6.75, 2.41], [5.48, 9.38, 6.04], [1.2, 0.22, 8.25], [3.24, 0.62, 5.48], [7.41, 7.02, 3.4], [0.11, 5.1, 9.6], [7.91, 9.66, 0.97], [9.23, 1.49, 3.55], [7.8, 5.86, 6.02], [2.62, 5.83, 4.57], [7.43, 3.3, 2.99], [3.77, 4.62, 9.2], [6.38, 1.71, 0.24], [1.29, 7.61, 3.25], [6.35, 3.59, 8.19], [9.05, 0.14, 6.81], [4.44, 4.41, 6.36], [0.44, 1.61, 5.78], [4.98, 1.85, 3.36], [6.37, 7.62, 1.02], [9.06, 8.95, 3.07], [9.97, 2.98, 1.47], [2.24, 5.87, 7.31], [2.42, 2.79, 7.28], [4.97, 6.93, 7.89], [9.81, 7.12, 7.88], [8.33, 3.63, 9.89], [8.06, 8.53, 5.76], [7.04, 0.89, 5.11], [5.17, 9.79, 10.31], [7.93, 0.89, 8.87], [1.39, 2.82, 10.06]], "Zr": [[4.88, 0.1, 4.3], [7.0, 10.3, 7.01], [9.58, 10.23, 4.71], [4.35, 3.18, 7.94], [4.41, 8.58, 1.5]]}}, "density": {"method": "The volume that VASP's r²SCAN+rVV10 gave after the learned potential's quench.", "known_error": "It was 4% from the measured density (root mean square) in 45 oxide glasses and dense films.", "g_per_cm3": 3.55}, "thermal_conductivity": {"method": "Calculated by the harmonic theory of Allen and Feldman, in r²SCAN+rVV10 without spin, by our plane-wave PAW DFT code. That relaxed the cell's atoms again at its volume, to 0.003 eV/Å, and found its force constants by perturbation theory, at 500 eV and Γ. They were interpolated to 4×4×4 wavevectors, with the long-ranged forces of the Born charges. A mode's diffusivity sums its couplings to the others by the heat flux, and we gave that sum's delta function a Gaussian's standard deviation of 1.4 meV, which is four spacings of the lower half of the modes. The modes have Bose–Einstein statistics, and the structure is frozen at every temperature. Anharmonicity, the long free paths of sound waves, any electrons' heat and a film's interfaces are left out.", "known_error": "It usually reads low, and it failed its check on films. For about 55 bulk oxide glasses at room temperature, it gave a median 0.8 of the measured value, and 0.65 to 1.1 for eight in ten. About a quarter of those were measured as diffusivities, which we multiplied by our own heat capacities. For 19 oxide and nitride films the median was 0.8 too, but that range was 0.5 to 1.6, and it predicted the changes between one laboratory's films no better than assuming none. In–Zn and In–Ga–Zn oxides read 0.45 to 0.75, and no oxide of Hf or Zr could be checked. Other temperatures are nearly unchecked, and the cold values can be much lower still, as Si₃N₄'s was at 100 K.", "at_300_k_w_per_m_k": 1.38, "along_x_y_and_z_at_300_k_w_per_m_k": [1.37, 1.38, 1.39], "by_temperature_w_per_m_k": {"100 K": 0.557, "150 K": 0.867, "200 K": 1.1, "250 K": 1.26, "300 K": 1.38, "400 K": 1.53, "500 K": 1.62, "600 K": 1.67}}, "dielectric_response": {"method": "Perturbation theory in r²SCAN+rVV10 by our DFT code, on a shifted 2×2×2 mesh, with the ions' part from the harmonic modes at Γ. One soft mode can dominate that part in a cell.", "known_error": "These weren't themselves checked against measurements. In 356 oxide cells both constants were a median 2% above those of a method in VASP, whose static constant erred by about 25% against measured oxides. That one was 1.6 to 1.8 times too high for five of nine films with much La or Zr, and only 0.4 to 0.6 of the four highest measured constants, those of Nb₂O₅, SrTa₂O₆, LaLuO₃ and a bismuth borate.", "electronic_dielectric_constant": 3.11, "static_dielectric_constant": 13.1, "mean_born_charges_e": {"Al": 2.77, "Mg": 2.13, "O": -1.96, "Zr": 4.57}}, "run_times": ["r²SCAN+rVV10 relaxation, perturbation theory with a field and Allen–Feldman sums in our DFT code (103 atoms): 411 s on 16 vCPUs (AMD EPYC)."]}